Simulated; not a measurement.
{"formula": "Ca6O5F", "space_group": "C2/m", "property": "plasma frequency and Fermi velocity", "method": {"name": "r²SCAN", "program": "The DFT code and BoltzTraP2 26.3.1", "known_error": "In our tests on 28 metals, its plasma frequencies missed the measured ones by 13% in the median and were mostly too high, most of all in the magnets Fe and FeSn, at 1.7 and 2.6 times the measured."}, "notes": ["BoltzTraP2 interpolated the bands from 950 irreducible k-points. The sums over the Fermi surface are at 300 K, without spin–orbit coupling. The plasma frequency is Drude's, unscreened. All electrons are taken to have one mean free path λ, which isn't calculated. Correlations that make electrons heavier are left out."], "structure": {"cell": {"a": 5.886, "b": 10.188, "c": 5.882, "beta": 109.52}, "sites": [["Ca", "4i", 0.2409, 0, 0.7588], ["Ca", "8j", 0.2419, 0.1727, 0.2445], ["O", "2a", 0, 0, 0], ["O", "4g", 0, 0.3353, 0], ["O", "4h", 0, 0.167, 0.5], ["F", "2d", 0, 0.5, 0.5]], "relaxed_in": "r²SCAN", "starting_structure": "a calculated one from the Alexandria database"}, "values": {"plasma_frequency_eV": 3.17, "rms_fermi_velocity_1e5_m_per_s": 5.43, "resistivity_times_mean_free_path_1e-16_ohm_m2": 27.2, "lowest_plasma_frequency_eV": 3.01, "highest_plasma_frequency_eV": 3.35, "resistivity_times_mean_free_path_along_best_axis_1e-16_ohm_m2": 24.5, "resistivity_times_mean_free_path_along_worst_axis_1e-16_ohm_m2": 30.0}, "ground_state": {"method": "r²SCAN", "program": "dft", "energy_above_hull_meV_per_atom": 113, "magnetic_order": "none"}, "notes_on_the_results": {"notes": ["The plasma frequency is 3.35 eV at 13° from [101], 3.13 along b and 3.01 at 13° from [10−1], with a root mean square of 3.17. On their own k-mesh, these sums have 0.18 states per eV and atom at the Fermi level.", "The resistivity times λ is 24.5 × 10⁻¹⁶ Ω m² at 13° from [101], 27.8 along b and 30.0 at 13° from [10−1], with a harmonic mean of 27.2.", "The remaining notes are on the crystal's structure and ground state.", "The ground state's Fermi level lies about 0.8 eV above a gap of about 4.4 eV, with 1 electron between them for every 12 atoms."]}, "run_times": {"this_property": ["r²SCAN single point with band energies, 5 runs (12 atoms, 288 k-points): from 11 s (bands at 150 k-points) to 26 s (bands at 320 k-points) on 16 vCPUs (AMD EPYC), summing to 89 s.", "BoltzTraP2, band interpolation and Boltzmann transport, 3 runs (12 atoms, 3 bands): from 4 s (366 irreducible k-points) to 7 s (950 irreducible k-points) on 4 vCPUs (AMD EPYC), summing to 16 s.", "Together these used 25 vCPU-minutes."]}}